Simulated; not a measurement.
{"formula": "PaV(PO4)2", "space_group": "P-3m1", "property": "refractive index and optical absorption", "method": {"name": "r²SCAN+U by independent particles, moved to HSE06's gap, without excitons, local fields, phonons or spin–orbit coupling", "program": "dft", "known_error": "We have no test on magnets, and in our tests on 54 other crystals with direct gaps over 1.2 eV, it missed the refractive index measured below the gap by 3% on average."}, "notes": ["Spin–orbit coupling, which is left out, splits a partly filled f shell, and may change the gap and this spectrum markedly.", "HSE06 can hold up moments and open a false gap in a compound that is really a metal, as many with one d electron or a mixed valence are.", "The onsets share the error of HSE06's gap. We have no test on such magnets, and in our tests on four magnetic dioxides of actinides HSE06 missed the measured gap by 0.3 eV on average.", "The remaining notes are on the crystal's structure and ground state.", "Few compounds of Pa have been made, so a missing competing phase is likelier than usual.", "A partly filled 5f shell has several states in r²SCAN, and a calculation can end in one that is up to 0.1 eV per atom above the lowest, with another gap and another ranking of the magnetic orders.", "r²SCAN puts the filled 5f levels of protactinium too high and the empty ones too low, so the real gap may be much wider than r²SCAN's, as it was by 1.5 to 2 eV in our tests of three dioxides.", "With spin–orbit coupling a gap in r²SCAN+U is usually too narrow, so it needn't be nearer the real one than the gap without.", "r²SCAN+U can choose the wrong magnetic order, or give one to a crystal that really has none."], "caution": "Some of these results are doubtful; see the notes after them.", "structure": {"cell": {"a": 5.121, "c": 6.733}, "sites": [["Pa", "1a", 0, 0, 0], ["V", "1b", 0, 0, 0.5], ["P", "2d", "1/3", "2/3", 0.2121], ["O", "2d", "1/3", "2/3", 0.985], ["O", "6i", 0.1691, 0.8309, 0.2825]], "relaxed_in": "r²SCAN+U (U = 1 eV on V)", "starting_structure": "a calculated one from the Alexandria database"}, "values": {"refractive_index_at_long_wavelengths": 1.87, "electronic_permittivity": 3.49, "refractive_index_at_589_nm": 2.08, "refractive_index_at_589_nm_by_polarisation": {"across c": 1.82, "along c": 2.51}, "birefringence_at_long_wavelengths": 0.243, "birefringence_at_589_nm": 0.694, "abbe_number": null, "onset_of_direct_absorption_at_1_per_μm_eV": 2.3, "onset_above_band_gap_eV": 0.24, "onset_of_direct_absorption_at_10_per_μm_eV": 2.43, "direct_absorption_at_589_nm_per_μm": 0, "efficiency_of_an_ideal_solar_cell_0.5_μm_thick_by_direct_absorption_percent": 13.8}, "ground_state": {"method": "r²SCAN+U", "program": "dft", "energy_above_hull_meV_per_atom": 58, "magnetic_order": "antiferromagnetic"}, "notes_on_the_results": {"notes": ["Every transition is moved up by 1.46 eV, which makes the least direct gap 2.14 eV, as in HSE06. The band gap in HSE06 is 2.06 eV, and without phonons nothing is absorbed between the two.", "The transition across r²SCAN+U's least direct gap is forbidden or nearly so: its Kane energy 2|p|²/m is under 0.01 eV. No transition at that point up to 3.0 eV higher has a mean Kane energy of 1 eV.", "Some polarisation reaches 1 per μm at 2.29 eV, and at 2.91 eV all of them do, a spread of 0.62 eV. By axis, it is first reached at 2.52 eV across c and 2.29 eV along c.", "Up to 9 eV, the mean ε₂, smoothed by 0.1 eV, has peaks of 3.1 at 2.5 eV, 1.0 at 5.8 eV and 1.3 at 7.0 eV.", "The mean index doesn't rise from 656 nm to 486, where it is 1.99 and 1.97, so it has no Abbe number.", "Sunlight (AM1.5G) offers 13.2 mA/cm² above the band gap of 2.06 eV, of which a film 500 nm thick on a mirror, with no reflection at its front, absorbs 8.5 by direct transitions. With only the radiative loss of a perfect absorber with that gap, a film's efficiency would be 13.8%. That is as uncertain as the absorption near the edge.", "The shift exceeds the gap that it corrects, so the strength of the absorption near the edge is uncertain. Where that absorption is strong, the index is uncertain too, even at long wavelengths. In a magnet one shift for all transitions is crude, and those within an ion's own shell, which colour many such crystals, are missing. With Pa, spin–orbit coupling could lower the edge by anything from almost nothing to about 1.2 eV, and no value from this spectrum is corrected for that. If p, d or f levels of Pa form a band edge, spin–orbit coupling mixes them, which can brighten a weak or forbidden transition, though not one that parity forbids, and can shrink the spread between polarisations. r²SCAN+U misplaces the f levels of Pa, so the transitions from or to them are unreliable.", "The order of its spins splits polarisations that the given structure makes alike, so the spread of the onsets is unsure, and the birefringence may owe something to that order.", "The remaining notes are on the crystal's structure and ground state.", "The ground state's moments on protactinium are the spins alone, without the orbital moments that spin–orbit coupling brings. The real moments on protactinium, and their order, may be quite different, or they may vanish."]}, "run_times": {"this_property": ["HSE06 single point with band energies, 2 runs (24 atoms, 24 k-points, bands at 6 k-points, spin-polarised): 8.7 to 15 min each on 16 vCPUs (Intel Xeon).", "PBEsol+U single point, 2 runs (24 atoms, 12 k-points, spin-polarised): 44 s to 1.7 min each on 4 vCPUs (Intel Xeon).", "PBEsol+U single point (24 atoms, 12 k-points, spin-polarised): 43 s on 16 vCPUs (Intel Xeon).", "PBEsol+U search for the lowest filling of the orbitals (24 atoms, 12 k-points, spin-polarised, light settings): 7.1 min on 4 vCPUs (Intel Xeon).", "r²SCAN+U single point with independent-particle optics, 2 runs (24 atoms, 144 k-points, spin-polarised): 57 s (1 k-point for the optics, 65 empty bands) and 38 min (102 empty bands, k·p interpolation between the k-points) on 16 vCPUs.", "Together these used 18 vCPU-hours."]}}